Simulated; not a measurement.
{"formula": "Sc8AsSe4S3", "space_group": "R-3m", "property": "electric field gradients and quadrupole couplings", "method": {"name": "r²SCAN", "program": "dft", "known_error": "In our tests on 74 crystals, 83 quadrupole couplings of various elements lay typically 10% from the measured ones, and within 25% four times in five, though small ones can be far off."}, "notes": ["The gradients are for atoms at rest. Vzz is the tensor's principal value of largest size. A coupling is the size of eQVzz/h, for the isotope's tabulated quadrupole moment Q (Stone, IAEA, INDC(NDS)-0833, 2021). A site's number counts its element's sites in the structure's order."], "caution": "Some of these results are doubtful; see the notes after them.", "values": {"sites": {"Sc1": {"Vzz_1e21_V_per_m2": -0.06, "asymmetry": 0.0, "isotope": "45Sc", "quadrupole_coupling_size_MHz": 0.324, "highest_NQR_line_MHz": 0.069}, "Sc2": {"Vzz_1e21_V_per_m2": -1.19, "asymmetry": 0.03, "isotope": "45Sc", "quadrupole_coupling_size_MHz": 6.34, "highest_NQR_line_MHz": 1.36}, "As": {"Vzz_1e21_V_per_m2": -0.48, "asymmetry": 0.0, "Vzz_axis": "along c", "isotope": "75As", "quadrupole_coupling_size_MHz": 3.63, "highest_NQR_line_MHz": 1.81}, "Se1": {"Vzz_1e21_V_per_m2": 2.4, "asymmetry": 0.0}, "Se2": {"Vzz_1e21_V_per_m2": 2.08, "asymmetry": 0.95}, "S": {"Vzz_1e21_V_per_m2": 0.58, "asymmetry": 0.19, "isotope": "33S", "quadrupole_coupling_size_MHz": 0.977, "highest_NQR_line_MHz": 0.491}}}, "structure": {"cell": {"a": 7.574, "c": 18.739}, "sites": [["Sc", "6c", 0, 0, 0.2597], ["Sc", "18h", 0.1638, 0.8362, 0.5913], ["As", "3a", 0, 0, 0], ["Se", "3b", 0, 0, 0.5], ["Se", "9d", 0.5, 0, 0.5], ["S", "9e", 0.5, 0, 0]], "relaxed_in": "r²SCAN", "starting_structure": "a calculated one from the Alexandria database"}, "ground_state": {"method": "r²SCAN", "program": "dft", "energy_above_hull_meV_per_atom": 36, "magnetic_order": "none"}, "notes_on_the_results": {"notes": ["At As, a coarser mesh of k-points changes the gradient by 7%.", "By Löwdin's projections, As's p orbital along the axis of Vzz holds 1.40 electrons, and the two across it 1.39 each on average. These counts move charge from anions to cations, so they compare only between sites with like neighbours, and to about 0.03 electron. In our tests an imbalance of under 0.2 electron followed the gradient poorly.", "At Sc1, Sc2, Se1, Se2 and S, a coarser mesh of k-points may change the gradient by up to a quarter, or by 0.04 × 10²¹ V/m² where it is small.", "Where the asymmetry is near 1, Vzz's sign and axis say little."]}, "run_times": {"this_property": ["r²SCAN single point with electric field gradients, 2 runs (16 atoms): 11 s (7×7×7 k-mesh) and 22 s (9×9×9 k-mesh) on 16 vCPUs (AMD EPYC).", "r²SCAN single point (16 atoms, 9×9×9 k-mesh): 25 s on 16 vCPUs (AMD EPYC).", "Together these used 15 vCPU-minutes."]}}